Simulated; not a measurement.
{"formula": "TiAu3Zn", "space_group": "C2/m", "property": "magnetocrystalline anisotropy and orbital moments", "method": {"name": "r²SCAN with spin–orbit coupling, in the projected form, by second variation, summed by tetrahedra", "program": "dft", "known_error": "On 20 ferromagnetic metals in our tests, given their measured structures and orders, it had the measured easy direction for 16 and the anisotropy constant within a factor of two for 10, but another order can reverse its sign. r²SCAN has no unique form for spins that can tilt. On 60 random magnets with small cells, in the DFT code but with smearing, older PAW data and coarser k-meshes, the spin–orbit part in its multicollinear form, which we trust less, differed from the projected form's by a median of 21%, and had the other sign for 6. In the projected form, second variation came within 10% of self-consistent runs for 56 of the 58 of those that had both."}, "notes": ["With so heavy an element, second variation can be a third off a self-consistent result.", "The anisotropy is for 0 K, and includes the dipolar energy. We haven't tested the orbital moments against measurements.", "An element's sites are numbered as they come in the structure.", "The remaining notes are on the crystal's structure and ground state.", "r²SCAN can give a metal moments that are too large, or that the real one lacks, and can choose the wrong order."], "structure": {"cell": {"a": 9.285, "b": 4.003, "c": 8.938, "beta": 94.21}, "sites": [["Ti", "4i", 0.1538, 0, 0.0593], ["Au", "4i", 0.0772, 0, 0.3673], ["Au", "4i", 0.2365, 0, 0.7497], ["Au", "4i", 0.4555, 0, 0.1479], ["Zn", "4i", 0.3632, 0, 0.4389]], "relaxed_in": "r²SCAN", "starting_structure": "a calculated one from the Alexandria database"}, "values": {"anisotropy_constant_MJ_per_m3": 0.86, "anisotropy_energy_meV_per_magnetic_atom": 0.45, "easy_axis": "[1 0 0.59]", "direction_is_clear_of_the_k_point_error": true, "spin_magnetisation_T": 0.18, "orbital_moments_μB": {"spins along [1 0 0.59]": {"Ti": 0.021, "Au2": 0.007, "Au3": 0.004}, "spins along b": {"Ti": 0.024, "Au2": 0.008, "Au3": 0.011}}}, "ground_state": {"method": "r²SCAN", "program": "dft", "energy_above_hull_meV_per_atom": 78, "magnetic_order": "ferromagnetic"}, "notes_on_the_results": {"notes": ["Spin–orbit coupling is added to the collinear state by second variation. In r²SCAN the spin moments within atomic spheres are Ti 1.00, Au2 0.03, Au3 0.05 μB.", "The easiest direction is [1 0 0.59]. Spins along b cost 0.45 meV per magnetic atom more, and along [1 0 −2], the hardest, 0.46. The barrier between the first two is K = 0.86 MJ/m³, to within about 0.05 from the k-points and how they are summed.", "In meV per magnetic atom, the energy along b less that along [1 0 0.59] is made of +0.44 from spin–orbit coupling in second variation with smearing, +0.01 from removing the smearing and +0.00 from the dipolar fields between the atoms (without a sample's shape). Half the change in each element's spin–orbit energy is Ti −0.01, Au +0.40, Zn +0.00. That splits what two elements cause together equally between them, and would add up to the first part if second order were exact.", "Orbital moments are means over a site's atoms, projected on orthogonalised (Löwdin) atomic orbitals, in second variation, and positive where parallel to the atom's spin.", "The anisotropy field 2|K|/M would be 11.7 T and the hardness 5.63, but no field, magnetic hardness or energy product is given as a value where μ₀M is under 0.2 T.", "The dipolar part is summed over the spin density of the run without spin–orbit coupling. It leaves out each atom's field on itself, taking an atom to be all the points that lie nearest to it.", "In its projected form, r²SCAN sees the spin density only along the direction that is being tested, so a tilt of the spins away from that direction has no exchange field.", "The finest k-mesh has 7,776 points. The directions' energies are summed on it by tetrahedra, which have no smearing but converge more slowly with the k-mesh. The density, the spin and orbital moments and the elements' shares have a Gaussian smearing of 0.1 eV. The PAW data and the cutoff, of 462 eV, are the defaults of the DFT code."]}, "run_times": {"this_property": ["r²SCAN single point (10 atoms, 288 k-points, spin-polarised): 21 s on 8 vCPUs (Intel Xeon).", "NumPy and SciPy, dipolar sum over the spin density: 4 s on 8 vCPUs (Intel Xeon).", "r²SCAN single point with force-theorem magnetic anisotropy, continued from the converged state, 2 runs (10 atoms, 288 k-points, spin-polarised): 4.1 min (2,304-point k-mesh for the non-self-consistent bands) and 11 min (7,776-point k-mesh for the non-self-consistent bands) on 8 vCPUs (Intel Xeon).", "Together these used 2.1 vCPU-hours."]}}